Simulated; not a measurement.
{"title": "Ni dissolved in W₂C", "series": ["Guests in W₂C, between the sites", "Guests in W₂C, on the C site", "Guests in W₂C, on the W site", "Ni in conducting carbides, between the sites", "Ni in conducting carbides, on a metal's site", "Ni in conducting carbides, on a non-metal's site"], "method": "Plane-wave PAW DFT in our DFT code, in a neutral periodic cell of the ideal crystal, of fixed size, at 0 K, with no zero-point energy or spin–orbit coupling. The learned potential PET-OMat-S 1.0 proposed starting structures, and gives none of the values. r²SCAN relaxed them with quicker settings: a 2×2×2 k-mesh, a smearing of 0.2 eV, coarser grids, larger cores for a host's late metals, and plane waves that fade out around 390 eV. r²SCAN's energies are single points at those structures, on a 6×6×6 mesh (interpolated from a coarser one) with that cutoff at 510 eV and a search for lower electronic and magnetic states, and are extrapolated from a smearing of 0.1 eV to none. PBEsol, RPBE and optB86b-vdW gave single points on the coarse mesh, with spin only where r²SCAN has moments and with those structures stretched to each one's own lattice, and take r²SCAN's correction for the mesh.", "definitions": "A solution energy is that of putting one guest atom in the crystal, and is positive where that costs energy. The guest comes from face-centred cubic Ni, whose atoms' moments, in μB, are 0.7 in r²SCAN, 0.6 in PBEsol, 0.7 in RPBE and 0.6 in optB86b-vdW. A removed host atom goes to a reservoir at either of two limits. Each is where the host meets that pure element (body-centred cubic W; diamond) or, if that comes first, where the other element's vacancies cost nothing. Each method has its own limits, which are named as in r²SCAN. These are outer bounds, which ignore antisites, the host's other compounds and any that the guest would form. A relaxation volume is by how much the defect would swell the crystal at a fixed shape (which the bulk modulus also assumes), from the cell's pressure. The strain energy is roughly what that swelling would take off the solution energy, and hasn't been taken off. A route's highest saddle includes the making of any vacancy, and so is its activation energy in equilibrium, along its easiest direction. Routes and sites that aren't listed aren't compared, and may be lower.", "known_errors": "These solution energies haven't been checked against measurements. Interstitials' barriers in compounds haven't been checked against measurements. In compounds, activation energies were on average 51% off the measured ones, and 9 of 10 were too high. That misses our mark for the values. In tests, a final mesh 1.6 times as dense moved 9 solution energies by 0.03 eV on average (0.9% of their size, and 0.06 eV at most). Cells of twice the size moved 15 solution energies by 0.05 eV on average (1.4% of their size, and 0.19 eV at most). VASP in our DFT code's place moved 9 solution energies by 0.01 eV on average (0.3% of their size, and 0.03 eV at most).", "host": {"name": "W₂C", "structure": "ε-Fe₂N type, a hexagonal metal with half its octahedral holes filled", "space_group": "P-31m (162)", "r²SCAN lattice constants, Å": [5.226, 5.226, 4.745], "r²SCAN bulk modulus, GPa": 352, "supercell": "108 sites, at least 11.48 Å from their images", "formation energy, eV per atom": {"r²SCAN": -0.03, "PBEsol": -0.08, "RPBE": -0.05, "optB86b-vdW": -0.07}, "r²SCAN mean Bader charges, e": {"W": 0.89, "C": -1.78}, "r²SCAN chemical potentials, in eV from the pure elements'": {"W-rich": {"W": 0.0, "C": -0.08}, "C-rich": {"W": -0.04, "C": 0.0}}}, "sites": {"on the W site": {"solution energy, eV": {"against pure W": {"r²SCAN": 0.58, "PBEsol": 0.7, "RPBE": 0.57, "optB86b-vdW": 0.63}, "W-rich": {"r²SCAN": 0.58, "PBEsol": 0.68, "RPBE": 0.54, "optB86b-vdW": 0.61}, "C-rich": {"r²SCAN": 0.54, "PBEsol": 0.58, "RPBE": 0.49, "optB86b-vdW": 0.53}}, "agreement": "r²SCAN, PBEsol, RPBE and optB86b-vdW put its value against pure W from 0.57 to 0.70 eV, a spread of 22% of r²SCAN's value.", "in r²SCAN": {"guest's nearest atoms' distances, Å": {"C": [2.01, 2.08, 2.08]}, "guest's Bader charge, e": 0.24, "guest's Bader volume, Å³": 10.9, "guest's moment, μB": 0.0, "relaxation volume, Å³": -2.9, "those distances in the perfect crystal, Å": {"C": [2.1, 2.12, 2.12]}, "guest's distance from the site, Å": 0.29, "largest move of a host atom, Å": 0.19, "strain energy of the fixed cell, eV": 0.01, "atoms around the guest (x y z from it, Å)": "C -0.91 -1.59 0.83; C -0.97 1.27 -1.33; C 1.59 -0.21 -1.33; W 0.82 1.41 2.22; W -1.81 -0.23 2.13; W 0.72 -1.69 2.13; W -0.14 2.81 -0.19; W 2.52 1.28 -0.19; W 0.76 1.31 -2.54; W -2.72 1.34 -0.21; W 2.54 -1.70 -0.21; W -1.85 -0.10 -2.62; W 0.85 -1.66 -2.62; W -2.75 -1.72 -0.15; W -0.09 -3.25 -0.14; C 1.65 2.83 0.93"}}, "on the C site": {"solution energy, eV": {"against pure C": {"r²SCAN": 3.52, "PBEsol": 3.7, "RPBE": 3.51, "optB86b-vdW": 3.52}, "W-rich": {"r²SCAN": 3.43, "PBEsol": 3.5, "RPBE": 3.41, "optB86b-vdW": 3.36}, "C-rich": {"r²SCAN": 3.52, "PBEsol": 3.7, "RPBE": 3.51, "optB86b-vdW": 3.52}}, "agreement": "r²SCAN, PBEsol, RPBE and optB86b-vdW put its value against pure C from 3.51 to 3.70 eV, a spread of 5% of r²SCAN's value.", "in r²SCAN": {"guest's nearest atoms' distances, Å": {"W": [2.22, 2.23, 2.23, 2.68, 2.68, 2.69]}, "guest's Bader charge, e": -0.73, "guest's Bader volume, Å³": 12.4, "guest's moment, μB": 0.0, "relaxation volume, Å³": 9.2, "those distances in the perfect crystal, Å": {"W": [2.1, 2.1, 2.1, 2.1, 2.1, 2.1]}, "guest's distance from the site, Å": 0.97, "largest move of a host atom, Å": 0.5, "strain energy of the fixed cell, eV": 0.07, "atoms around the guest (x y z from it, Å)": "W 1.11 1.92 -0.09; W -2.22 0.00 -0.09; W 1.12 -1.92 -0.09; W -0.81 -1.41 2.13; W -0.81 1.41 2.13; W 1.63 0.00 2.13; W -0.89 -1.54 -2.61; W -0.89 1.54 -2.61; W 1.78 0.00 -2.61; C -2.64 -1.52 -1.41; C 0.01 -3.05 -1.41; C -2.64 1.52 -1.41; C 0.00 3.05 -1.41; C 2.64 -1.53 -1.41; C 2.64 1.53 -1.41; W -1.72 -2.98 -0.19; W -1.72 2.98 -0.19; W 3.44 0.00 -0.19", "each Wyckoff site's energy over the lowest, with the quicker settings, eV": [["1a", 0.0], ["2d", 0.2]]}}, "added, as an interstitial": {"solution energy, eV": {"r²SCAN": 2.37, "PBEsol": 2.29, "RPBE": 2.45, "optB86b-vdW": 2.18}, "agreement": "r²SCAN, PBEsol, RPBE and optB86b-vdW put it from 2.18 to 2.45 eV, a spread of 11% of r²SCAN's value.", "in r²SCAN": {"form": "The guest lies off the sites, 2.11 Å from the nearest.", "guest's nearest atoms' distances, Å": {"C": [2.1, 2.11], "W": [2.41, 2.41, 2.41, 2.41, 2.41, 2.41]}, "guest's Bader charge, e": -0.34, "guest's Bader volume, Å³": 10.4, "guest's moment, μB": 0.0, "relaxation volume, Å³": 9.1, "atoms around the guest (x y z from it, Å)": "C 0.00 0.00 -2.10; C 0.00 0.00 2.11; W -1.01 -1.74 -1.32; W 1.01 -1.74 1.33; W -2.01 0.00 1.33; W -1.01 1.74 -1.32; W 2.01 0.00 -1.32; W 1.01 1.74 1.33; C 2.63 -1.52 0.00; C 0.00 -3.03 0.00; C -2.63 -1.52 0.00; C -2.63 1.52 0.00; C 0.00 3.03 0.00; C 2.63 1.52 0.00", "strain energy of the fixed cell, eV": 0.07}}}, "compared": {"W-rich": {"lowest of these sites": {"r²SCAN": "W site", "PBEsol": "W site", "RPBE": "W site", "optB86b-vdW": "W site"}, "each route's highest saddle over the guest on its lowest site, eV": {"as an interstitial": {"r²SCAN": 4.0, "PBEsol": 3.85, "RPBE": 4.0, "optB86b-vdW": 3.73}, "by W vacancies": {"r²SCAN": 3.95, "PBEsol": 4.41, "RPBE": 3.89, "optB86b-vdW": 4.18}}, "lowest of these routes": {"r²SCAN": "by W vacancies", "PBEsol": "as an interstitial", "RPBE": "by W vacancies", "optB86b-vdW": "as an interstitial"}}, "C-rich": {"lowest of these sites": {"r²SCAN": "W site", "PBEsol": "W site", "RPBE": "W site", "optB86b-vdW": "W site"}, "each route's highest saddle over the guest on its lowest site, eV": {"as an interstitial": {"r²SCAN": 4.04, "PBEsol": 3.96, "RPBE": 4.05, "optB86b-vdW": 3.81}, "by W vacancies": {"r²SCAN": 3.91, "PBEsol": 4.31, "RPBE": 3.84, "optB86b-vdW": 4.1}}, "lowest of these routes": {"r²SCAN": "by W vacancies", "PBEsol": "as an interstitial", "RPBE": "by W vacancies", "optB86b-vdW": "as an interstitial"}}}, "run_times": ["r²SCAN relaxation of the perfect supercell, in our DFT code (108 atoms): 67 s on 16 vCPUs (AMD EPYC).", "r²SCAN single points at the full cutoff, on the fine mesh with a search for lower electronic states, and on the coarse mesh, in our DFT code, 7 runs (108 to 109 atoms): 305 to 672 s each on 32 vCPUs (AMD EPYC, Intel Xeon).", "single points in PBEsol, RPBE, optB86b-vdW, in our DFT code, 4 runs (108 to 109 atoms): 160 to 1,256 s each on 8 vCPUs (AMD EPYC, Intel Xeon).", "relaxations of a reference crystal or molecule in each functional, in our DFT code, 8 runs (1 to 9 atoms): 5 to 92 s each on 8 vCPUs (AMD EPYC).", "a search for single sites' forms with the learned potential PET-OMat-S 1.0, which only proposes structures, 2 runs (108 atoms): 57 to 137 s each on 4 vCPUs (AMD EPYC).", "r²SCAN relaxations of one site, in our DFT code, 2 runs (108 atoms): 145 to 442 s each on 8 vCPUs (AMD EPYC).", "a search for forms and paths with the learned potential PET-OMat-S 1.0, which only proposes structures (109 atoms): 1,535 s on 8 vCPUs (AMD EPYC).", "a stretch of the search for the lowest path, which is many r²SCAN relaxations and elastic bands, in our DFT code, 2 runs (109 atoms): 864 to 2,926 s each on 16 vCPUs (AMD EPYC).", "single points in HSE06, in our DFT code (109 atoms): 58 s on one H100."]}